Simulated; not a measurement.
{"formula": "PbZrO3", "space_group": "Pbam", "property": "a dopant's or impurity's charge states, levels and formation energy", "of": {"defect": "interstitial Ar"}, "series": ["Guests between the atoms in PbZrO3 (Pbam)", "Ar between the atoms in different crystals"], "results": {"r²SCAN": {"method": {"name": "r²SCAN supercell at one k-point, searched from several starting structures in PBEsol, corrected for its size, and set against HSE06's band edges", "program": "VASP 6.6.1 for the supercells and the alignment of the band edges, and our DFT code for the host's permittivities, gap in HSE06 and competing phases, with our own scripts for the search, the relaxations and the size correction", "known_error": "As it's run here, against 10 measured levels of interstitials (all in Si or Ge), this method was 0.08 eV off on average, or 7% of the gap (18% at worst), where guessing mid-gap is 27% off. Any that it didn't find in the gap (2) count as at its edge. That passed our mark. The tests of the method as it's run here weren't blind: the calculation, and our rules for which values count, were refined after results on those cases had been seen, though nothing was fitted to them. Formation energies were checked only for 8 interstitial 3d metals in Si, and were 0.43 eV (16%) from measured ones on average, and mostly too low.", "formation_energies": "They are VASP's, and aren't shifted to our DFT code's, since no repeat in that code gave one. Only one of the host's elements is set by our DFT code's formation energy of the host. VASP's PAW files here are lighter, and on 247 binary compounds such files' formation energies differed from our DFT code's by 2% on average, but by up to 0.6 eV an ion in oxides."}, "values": {"stable_charges": null, "transition_levels": null, "formation_energy_with_fermi_level_at_valence_band_top_eV": null, "formation_energy_with_fermi_level_in_mid_gap_eV": null}}, "HSE06": {"method": {"name": "HSE06 supercell at one k-point, with the atoms relaxed from where r²SCAN left them after a search in PBEsol, and corrected for its size", "program": "Our DFT code, after the semilocal runs in VASP 6.6.1, with our own scripts for the search, the relaxations and the size correction", "known_error": "As it's run here, against 9 measured levels of interstitials (all in Si or Ge), this method was 0.13 eV off on average, or 12% of the gap (28% at worst), where guessing mid-gap is 26% off. Any that it didn't find in the gap (2) count as at its edge. That missed our pass mark, since it lacked over a fifth of the levels. It gave no value for 1 more. The tests of the method as it's run here weren't blind: the calculation, and our rules for which values count, were refined after results on those cases had been seen, though nothing was fitted to them."}, "values": {"stable_charges": null, "transition_levels": null}}, "DD-RSH-CAM": {"method": {"name": "DD-RSH-CAM supercell at one k-point, with the atoms relaxed from where r²SCAN left them after a search in PBEsol, and corrected for its size", "program": "Our DFT code, after the semilocal runs in VASP 6.6.1, with our own scripts for the search, the relaxations and the size correction", "known_error": "As it's run here, against 9 measured levels of interstitials (all in Si or Ge), this method was 0.23 eV off on average, or 20% of the gap (54% at worst), and mostly too high, where guessing mid-gap is 26% off. Any that it didn't find in the gap (2) count as at its edge. That missed our pass mark, since it lacked over a fifth of the levels. It gave no value for 1 more. The tests of the method as it's run here weren't blind: the calculation, and our rules for which values count, were refined after results on those cases had been seen, though nothing was fitted to them."}, "values": {"stable_charges": null, "transition_levels": null}}}, "explaining_quantities": {"about": "These are for the first supercell, and the charges that came out stable, except those whose energy is only an estimate. Each functional relaxes from the last one's structure, and stops once it's predicted to gain under 8 meV more (16 in r²SCAN, after its first step), so distances may be a few hundredths of an Å off its own minimum, or still the last one's. One k-point can split bonds that should be equal, by as much as 6% for a soft centre in a narrow gap, and so a splitting of that size doesn't show a real distortion. A guest's move off its site may be false too. Orbitals are Kohn–Sham ones at the supercell's one k-point, which misses the band edges, and count from that functional's own valence-band top with no correction for the cell's charge, so they aren't transition levels. The nearest atoms needn't all be bonded.", "host_band_edges_on_r²SCAN's_structure_with_the_mean_potentials_aligned": {"r²SCAN": {"valence_band_top_eV": 0.0, "conduction_band_bottom_eV": 3.27}, "HSE06": {"valence_band_top_eV": -0.44, "conduction_band_bottom_eV": 3.41}}, "r²SCAN": {"moments_and_shares": "within VASP's atomic spheres", "by_charge": {"+2": {"is_settled": false, "nearest_atoms_Å": {"O": [2.53, 2.6, 2.6, 2.88, 3.0, 3.0], "Pb": [2.56], "Zr": [2.85, 2.85]}, "largest_move_of_a_host_atom_Å": 0.89, "the_cell's_moment_μB": 0, "highest_filled_orbital": {"eV": -0.12, "percent_on_the_guest": 1}, "lowest_empty_orbital": {"eV": 1.38, "percent_on_the_guest": 4}}, "0": {"is_settled": false, "nearest_atoms_Å": {"O": [2.55, 2.55, 2.58, 2.75], "Pb": [2.77, 2.88], "Zr": [2.8, 2.8, 3.16, 3.16]}, "largest_move_of_a_host_atom_Å": 0.62, "the_cell's_moment_μB": 0, "highest_filled_orbital": {"eV": -0.02, "percent_on_the_guest": 2}, "lowest_empty_orbital": {"eV": 3.86, "percent_on_the_guest": 0}}, "-2": {"is_settled": false, "nearest_atoms_Å": {"O": [2.52, 2.58, 2.63, 2.73], "Zr": [2.68, 2.88], "Pb": [2.75, 2.86]}, "largest_move_of_a_host_atom_Å": 1.24, "the_cell's_moment_μB": 0, "highest_filled_orbital": {"eV": 2.26, "percent_on_the_guest": 0}, "lowest_empty_orbital": {"eV": 3.75, "percent_on_the_guest": 0}}}}, "HSE06": {"moments_and_shares": "Hirshfeld's and Voronoi's, in our DFT code", "by_charge": {"+2": {"is_settled": false, "nearest_atoms_Å": {"O": [2.52, 2.6, 2.6, 2.86, 2.96, 2.96], "Pb": [2.55], "Zr": [2.87, 2.87]}, "largest_move_of_a_host_atom_Å": 0.86, "the_cell's_moment_μB": 0, "highest_filled_orbital": {"eV": -0.2, "percent_on_the_guest": 1}, "lowest_empty_orbital": {"eV": 2.36, "percent_on_the_guest": 5}}, "0": {"is_settled": false, "nearest_atoms_Å": {"O": [2.55, 2.55, 2.56, 2.73], "Pb": [2.8, 2.9], "Zr": [2.82, 2.82, 3.14, 3.15]}, "largest_move_of_a_host_atom_Å": 0.62, "the_cell's_moment_μB": 0, "highest_filled_orbital": {"eV": -0.06, "percent_on_the_guest": 3}, "lowest_empty_orbital": {"eV": 4.5, "percent_on_the_guest": 0}}, "-2": {"is_settled": false, "nearest_atoms_Å": {"O": [2.5, 2.58, 2.64, 2.73], "Zr": [2.68, 2.9], "Pb": [2.75, 2.89]}, "largest_move_of_a_host_atom_Å": 1.23, "the_cell's_moment_μB": 0, "highest_filled_orbital": {"eV": 2.48, "percent_on_the_guest": 1}, "lowest_empty_orbital": {"eV": 4.42, "percent_on_the_guest": 1}}}}, "DD-RSH-CAM": {"moments_and_shares": "Hirshfeld's and Voronoi's, in our DFT code", "by_charge": {"+2": {"is_settled": false, "nearest_atoms_Å": {"Pb": [2.84], "O": [2.86, 2.94, 2.96, 2.97, 3.08, 3.11, 3.11, 3.13, 3.14, 3.15, 3.23]}, "largest_move_of_a_host_atom_Å": 2.15, "the_cell's_moment_μB": 0, "highest_filled_orbital": {"eV": -0.4, "percent_on_the_guest": 0}, "lowest_empty_orbital": {"eV": 3.43, "percent_on_the_guest": 1}}, "0": {"is_settled": false, "nearest_atoms_Å": {"O": [2.53, 2.57, 2.57, 2.59], "Pb": [2.85, 2.92], "Zr": [2.89, 2.9, 3.05, 3.06]}, "the_cell's_moment_μB": 0, "highest_filled_orbital": {"eV": -0.18, "percent_on_the_guest": 5}, "lowest_empty_orbital": {"eV": 4.85, "percent_on_the_guest": 0}}, "-2": {"is_settled": false, "nearest_atoms_Å": {"O": [2.47, 2.58, 2.61, 2.75], "Zr": [2.7, 2.87], "Pb": [2.76, 2.89]}, "largest_move_of_a_host_atom_Å": 1.14, "the_cell's_moment_μB": 0, "highest_filled_orbital": {"eV": 2.64, "percent_on_the_guest": 1}, "lowest_empty_orbital": {"eV": 4.96, "percent_on_the_guest": 0}}}}}, "structure": {"host": {"relaxed_in": "r²SCAN", "relaxed_by": "our DFT code", "cell": {"a": 5.916, "b": 11.826, "c": 8.22}, "sites": [["Pb", "4g", 0.2027, 0.1301, 0], ["Pb", "4h", 0.1936, 0.1242, 0.5], ["Zr", "8i", 0.2397, 0.3762, 0.2504], ["O", "4e", 0, 0, 0.2963], ["O", "4f", 0, 0.5, 0.2687], ["O", "4g", 0.1987, 0.9032, 0], ["O", "4h", 0.2235, 0.8446, 0.5], ["O", "8i", 0.0328, 0.2382, 0.2205]], "starting_structure": "a measured one from the Crystallography Open Database"}, "defect_in_r²SCAN": {"supercell_vectors_Å": [[-5.916, 0.0, 8.22], [5.916, 0.0, 8.22], [0.0, 11.826, 0.0]], "the_16_nearest_atoms_from_the_guest_by_charge_Å": {"+2, not settled": [["O", 2.23, 1.18, 0.01], ["Pb", -2.28, 1.18, 0.01], ["O", 0.47, -1.0, -2.35], ["O", 0.46, -0.99, 2.36], ["Zr", 1.81, 0.68, -2.09], ["Zr", 1.81, 0.68, 2.1], ["O", -1.24, -2.6, 0.01], ["O", -2.52, -0.54, -1.53], ["O", -2.51, -0.53, 1.55], ["O", -1.08, 2.99, 0.01], ["O", 0.4, 2.18, -2.36], ["O", 0.4, 2.18, 2.37], ["Zr", -1.15, -2.26, -2.07], ["Pb", 2.12, -2.5, 0.0], ["Zr", -1.15, -2.27, 2.07], ["O", 3.33, -0.75, -1.69]], "0, not settled": [["O", -0.04, -0.38, 2.52], ["O", -0.04, -0.37, -2.53], ["O", 1.84, 1.81, 0.0], ["O", -1.72, -2.15, 0.0], ["Pb", -2.25, 1.62, 0.0], ["Zr", 1.43, 1.2, 2.1], ["Zr", 1.43, 1.2, -2.1], ["Pb", 1.9, -2.17, 0.0], ["Zr", -1.56, -1.75, -2.11], ["Zr", -1.56, -1.75, 2.11], ["O", 2.85, -0.3, 1.66], ["O", 2.85, -0.3, -1.66], ["O", -2.99, -0.22, 1.71], ["O", -3.0, -0.22, -1.71], ["O", 0.04, 2.73, 2.25], ["O", 0.05, 2.74, -2.25]], "-2, not settled": [["O", 1.74, 1.82, 0.08], ["O", 1.52, -2.08, 0.22], ["O", -2.09, 1.58, -0.22], ["Zr", 2.67, -0.18, 0.14], ["O", -1.99, -1.85, 0.24], ["Pb", -0.75, -0.38, -2.61], ["Pb", -0.64, -0.13, 2.79], ["Zr", -0.36, 2.86, 0.09], ["Zr", -0.25, -3.16, 0.1], ["Zr", -3.25, -0.17, -0.02], ["O", -0.56, 2.43, 2.09], ["O", 2.64, -0.43, -1.93], ["O", 2.62, 0.09, 2.17], ["O", -0.46, -2.83, -2.01], ["O", 0.03, 2.94, -1.96], ["O", -3.03, 0.02, 2.11]]}}}, "notes": {"on all the methods": ["The perfect crystal gains by a distortion that a defect or a carrier set off in another calculation, so it is probably unstable at 0 K. These numbers count from the undistorted form, and a state whose cell has taken up that distortion comes out too low.", "Charges from +2 to −2 were calculated, in a supercell of 80 atoms whose images lie 10.1 Å apart. There, at one mean-value k-point, away from Γ, VASP relaxed 57 defect structures with PBEsol, and then, with r²SCAN, the best at each charge that the defect held. A relaxation stops, often at its first step in the second functional, once it is predicted to gain under 4 meV more in the first or 8 meV in the second (16 after its first step), and that gain is counted. One that runs out of steps may have up to 50 meV left. The size correction (after Kumagai and Oba) uses a static permittivity of 46 to 157 by axis.", "Only its likeliest places were calculated, so a lower one may have been missed.", "A guest that takes a host atom's site, and leaves that atom between the others, can count as this defect too, but the search often misses such forms. The values aren't compared with those of the two as separate defects, which may cost less.", "Every value leaves out spin–orbit coupling, which in r²SCAN narrows the host's gap by 0.29 eV (9%).", "The host was relaxed with its symmetry kept. On a coarser k-mesh that both codes took, VASP's gap with the supercell's PAW files differs from our DFT code's in HSE06 by +0.016 eV (+0.4%), and in DD-RSH-CAM by +0.048 eV (+1.1%). The conduction-band bottom is set by our DFT code's gap, so depths below it from VASP's cells would change by as much against VASP's own.", "DD-RSH-CAM's share of exact exchange comes from the electronic permittivity in r²SCAN, and wasn't made self-consistent. Fitted to the screening in the random-phase approximation on r²SCAN's bands, its inverse range is 1.36 Å⁻¹.", "The search can miss a lower structure. In the quickest 59 settled defects of a random sample, twelve further random starting structures at each charge that they held lowered the least energy at some Fermi level by over 0.1 eV in 8, in r²SCAN's first supercell, and by up to 1.3 eV (26% of that gap). This record's search had no such random structures.", "To scale any error here, 0.1 eV is 2.6% of this crystal's gap in HSE06. The tests and other runs of ours that the methods' notes cite mostly used earlier builds of the programs."], "on r²SCAN": ["Where this defect is positive or negative, the Ar atom itself probably stays neutral, and the carriers lie mostly on the host's atoms, so those levels aren't Ar's own. It wasn't tested whether the same distortion would hold them without the Ar, and no barrier to it was calculated.", "The band edges are HSE06's, by our DFT code, 3.9 eV apart, with the top placed by VASP. Aligned by the mean electrostatic potential, HSE06's valence-band top lies 0.45 eV below r²SCAN's, and its conduction-band bottom 0.14 eV above r²SCAN's, whose gap is 3.27 eV with the supercell's settings. Unless it is said below, a deep level stays put while those edges move, so its depth changes by that edge's shift.", "The defect's levels aren't settled, since at a charge of −2 a rearrangement reached the far half of the cell. Started from the same rearrangement, the perfect supercell gains nothing that matters in PBEsol, so the rearrangement is the defect's own, and reaches too far for this cell.", "The study goes on without counting those runs of the defect, so none of the numbers below is settled. As the Fermi level rises through the gap, the defect's charge goes from +2 to 0, then −2. (+2/0) lies 1.00 eV above the valence-band top and 2.86 eV below the conduction-band bottom. It takes more than one electron at once (negative U), and there the charge +1 lies 0.23 eV higher. (0/−2) lies 3.66 eV above the valence-band top and 0.19 eV below the conduction-band bottom. It takes more than one electron at once (negative U), and there the charge −1 lies 0.42 eV higher.", "At a charge of 0, it has 4 O at 2.55 to 2.75 Å, 2 Pb at 2.77 to 2.88 Å and 2 Zr at 2.80 Å. At a charge of +2, it has 6 O at 2.53 to 3.00 Å, 1 Pb at 2.56 Å and 2 Zr at 2.85 Å, and one Pb atom has moved 0.9 Å away from it. At a charge of −2, it has 4 O at 2.52 to 2.73 Å, 2 Zr at 2.68 to 2.88 Å and 2 Pb at 2.75 to 2.86 Å, and one O atom has moved 1.2 Å away from it.", "Formation energy, not settled: 4.57 eV with the Fermi level in mid-gap (2.58 eV at the valence-band top and 4.19 eV at the conduction-band bottom), under the conditions of growth that favour the defect most, with a chemical potential, counted from the element at 0 K, of 0.00 eV for Ar, in equilibrium with elemental Ar.", "At a charge of +2 the defect can capture an electron from the conduction-band bottom, which frees 2.63 eV. Its luminescence isn't settled, since its levels aren't, so these numbers are only for information. The atoms then move, by 5.0 amu^½ Å in mass-weighted distance, and give 1.02 eV to phonons, so the emission peaks at 1.60 eV. Of that relaxation, 0.26 eV is the correction for the cell's size, mostly for the ions' polarisation beyond it. The motion and its forces are only those within the cell. By the forces that set off that motion, the phonons' mean energy is 54 meV, and so the Huang–Rhys factor is 19. That makes the band 0.55 eV wide at half its height in the cold, and 0.63 eV at 300 K. The two states' parabolas cross 0.63 eV up, which is the classical barrier to capture without light. Any error in HSE06's gap passes into these energies. This capture is at the level (+2/+1), 1.23 eV above the valence-band top and 2.63 eV below the conduction-band bottom. That isn't among the levels above, since the state at a charge of +1 misses being stable by 0.23 eV where it comes nearest. In that state, with one unpaired electron and 66% of the atoms' spin on one Pb and three O, it has 4 O at 2.57 to 2.80 Å, 2 Pb at 2.67 to 3.08 Å and 2 Zr at 2.83 Å, and one Pb atom has moved 0.8 Å away from it.", "At a charge of +2, 0 and −2 at least one starting structure didn't settle, or moved atoms too far out for this cell, and is left out. That near the conduction-band bottom, and at so high a charge, (0/−2) may not lie in the gap at all, given the error of the correction for the cell's size.", "These further numbers aren't settled. Another state at a charge of −2 isn't counted, since a rearrangement reached the far half of the cell. If it is counted, then by r²SCAN's own states, at +2, +1, 0, −1 and −2, (0/−2) lies 0.37 eV below the conduction-band bottom.", "The chemical potentials rest on energies at 0 K in r²SCAN, by our DFT code, of the elements, the host and any competing phases, each relaxed within its symmetry and searched for lower magnetic states in small cells. Those phases were picked from lists of known and predicted crystals by earlier calculations and learned potentials' estimates, so one may have been missed. Unmeasured cells that seem to be only the host with a little of the guest weren't counted.", "Only the nearest neighbours are listed, so longer bonds may be left out."], "on HSE06": ["Where this defect is positive or negative, the Ar atom itself probably stays neutral, and the carriers lie mostly on the host's atoms, so those levels aren't Ar's own. It wasn't tested whether the same distortion would hold them without the Ar, and no barrier to it was calculated.", "The defect's levels aren't settled, since at a charge of −2 a rearrangement reached the far half of the cell. Started from the same rearrangement, the perfect supercell gains nothing that matters in PBEsol, so the rearrangement is the defect's own, and reaches too far for this cell. The study goes on without counting those runs of the defect, so none of the numbers below is settled.", "Our DFT code then relaxed the perfect cell and six of the defect's structures in HSE06, on the same lattice. The perfect cell's atoms moved by up to 0.05 Å, which gained 0.08 eV, and the defect's structures were given the same moves beforehand. The valence-band top and the gap of 3.92 eV are HSE06's by our DFT code for the crystal's own cell, whose atoms were relaxed likewise, but on a k-mesh and with its symmetry kept. That widened the gap by 0.07 eV.", "At each structure's end our DFT code searched for a lower electronic state, with the net spin free. The atoms were held in that search, so it can miss a state that is lower only once they have moved. For the states that count it found none more than 0.03 eV lower.", "As the Fermi level rises through the gap, the defect's charge goes from +2 to 0, then −2. (+2/0) lies 0.95 eV above the valence-band top and 2.98 eV below the conduction-band bottom. It takes more than one electron at once (negative U), and there the charge +1 lies 0.33 eV higher. (0/−2) lies 3.68 eV above the valence-band top and 0.25 eV below the conduction-band bottom. It takes more than one electron at once (negative U), and there the charge −1 lies 0.39 eV higher.", "Counting from the valence-band top, the study from r²SCAN's energies, in HSE06's gap of 3.85 eV on r²SCAN's structure, has (+2/0) at 1.00 eV; (0/−2) at 3.66 eV.", "At a charge of 0, it has 4 O at 2.55 to 2.73 Å, 2 Pb at 2.80 to 2.90 Å and 2 Zr at 2.82 Å. At a charge of +2, it has 6 O at 2.52 to 2.96 Å, 1 Pb at 2.55 Å and 2 Zr at 2.87 Å, and one Pb atom has moved 0.9 Å away from it. At a charge of −2, it has 4 O at 2.50 to 2.73 Å, 2 Zr at 2.68 to 2.90 Å and 2 Pb at 2.75 to 2.89 Å, and one O atom has moved 1.2 Å away from it.", "The defect's own relaxation in HSE06 gained 0.08 eV at +2, 0.05 eV at +1, 0.05 eV at 0, 0.08 eV at −1 and 0.07 eV at −2.", "At a charge of +2 the defect can capture an electron from the conduction-band bottom, which frees 2.64 eV. Its luminescence isn't settled, since its levels aren't, so these numbers are only for information. The atoms then move, by 4.9 amu^½ Å in mass-weighted distance, and give 1.23 eV to phonons, so the emission peaks at 1.42 eV. Of that relaxation, 0.26 eV is the correction for the cell's size, mostly for the ions' polarisation beyond it. The motion and its forces are only those within the cell. By the forces that set off that motion, the phonons' mean energy is 57 meV, and so the Huang–Rhys factor is 22. That makes the band 0.62 eV wide at half its height in the cold, and 0.69 eV at 300 K. The two states' parabolas cross 0.41 eV up, which is the classical barrier to capture without light. Any error in HSE06's gap passes into these energies. This capture is at the level (+2/+1), 1.28 eV above the valence-band top and 2.64 eV below the conduction-band bottom. That isn't among the levels above, since the state at a charge of +1 misses being stable by 0.33 eV where it comes nearest. In that state, with one unpaired electron and 43% of the atoms' spin on one Pb and one O, it has 4 O at 2.56 to 2.77 Å, 2 Pb at 2.67 to 3.12 Å and 2 Zr at 2.85 Å, and one Pb atom has moved 0.8 Å away from it.", "At a charge of +2, 0 and −2 at least one starting structure didn't settle, or moved atoms too far out for this cell, and is left out. That near the conduction-band bottom, and at so high a charge, (0/−2) may not lie in the gap at all, given the error of the correction for the cell's size.", "These further numbers aren't settled. Another state at a charge of −2 isn't counted, since a rearrangement reached the far half of the cell before the hybrid's own relaxation. If it is counted, then by HSE06's own states, at +2, +1, 0, −1 and −2, (0/−2) lies 0.48 eV below the conduction-band bottom.", "Only the nearest neighbours are listed, so longer bonds may be left out."], "on DD-RSH-CAM": ["The defect's levels aren't settled, since at a charge of −2 a rearrangement reached the far half of the cell. Started from the same rearrangement, the perfect supercell gains nothing that matters in PBEsol, so the rearrangement is the defect's own, and reaches too far for this cell. The study goes on without counting those runs of the defect, so none of the numbers below is settled.", "Our DFT code then relaxed the perfect cell and six of the defect's structures in DD-RSH-CAM, on the same lattice. The perfect cell's atoms moved by up to 0.17 Å, which gained 0.35 eV, and the defect's structures were given the same moves beforehand. The valence-band top and the gap of 4.42 eV are DD-RSH-CAM's by our DFT code for the crystal's own cell, whose atoms were relaxed likewise, but on a k-mesh and with its symmetry kept. That widened the gap by 0.08 eV. DD-RSH-CAM's share of exact exchange falls from 100% at short range to 18% at long range, which is the inverse of the crystal's electronic permittivity, and is half way between at 0.4 Å. Where a band edge is made of d levels whose shell isn't full, DD-RSH-CAM's gap can be far too wide: by 1 to 3 eV in the monoxides from MnO to NiO (Liu et al., 2020, J. Phys.: Condens. Matter 32, 015502). In our tests it is 0.7 eV too wide in TiO₂, whose shell is empty, and in LiCoO₂, whose cobalt has no moment, it is 6.5 eV where HSE06 gives 4.2.", "At each structure's end our DFT code searched for a lower electronic state, with the net spin free. The atoms were held in that search, so it can miss a state that is lower only once they have moved. For the states that count it found none more than 0.03 eV lower.", "Its levels in DD-RSH-CAM aren't settled, since the perfect crystal itself gains 0.34 eV in that hybrid, on r²SCAN's lattice, by the distortion that the defect sets off.", "Counting from the valence-band top, the study from r²SCAN's energies, in HSE06's gap of 3.9 eV, has (+2/0) at 1.00 eV; (0/−2) at 3.66 eV. That puts (+2/0) 2.86 eV and (0/−2) 0.19 eV below HSE06's conduction-band bottom.", "These further numbers aren't settled. Another state at a charge of −2 isn't counted, since a rearrangement reached the far half of the cell before the hybrid's own relaxation. If it is counted, then by DD-RSH-CAM's own states, at +2, +1, 0, −1 and −2, (+2/0) lies 1.75 eV above the valence-band top, and (0/−2) lies 0.64 eV below the conduction-band bottom."]}, "run_times": ["HSE06 single point, with a search for lower states, in our DFT code (80 atoms): 17 s on one H100.", "HSE06 relaxation, with a search for lower states, in our DFT code (80 atoms): 17 s on one H200.", "HSE06 band edges of the host in our DFT code (40 atoms): 43 s on 16 vCPUs (AMD EPYC).", "HSE06 relaxation of the host's own cell in our DFT code (40 atoms): 519 s on 8 vCPUs (Intel Xeon).", "HSE06 band edges of the host in our DFT code (40 atoms): 272 s on 8 vCPUs (Intel Xeon).", "HSE06 relaxation, with a search for lower states, in our DFT code, 6 runs (81 atoms): 1,051 to 3,652 s each on 8 vCPUs (AMD EPYC, Intel Xeon).", "DD-RSH-CAM single point, with a search for lower states, in our DFT code (80 atoms): 790 s on 8 vCPUs (AMD EPYC).", "DD-RSH-CAM relaxation, with a search for lower states, in our DFT code, 8 runs (80 to 81 atoms): 965 to 14,810 s each on 8 vCPUs (AMD EPYC, Intel Xeon).", "DD-RSH-CAM band edges of the host in our DFT code (40 atoms): 105 s on 16 vCPUs (AMD EPYC).", "DD-RSH-CAM relaxation of the host's own cell in our DFT code (40 atoms): 431 s on 8 vCPUs (AMD EPYC).", "DD-RSH-CAM band edges of the host in our DFT code (40 atoms): 444 s on 8 vCPUs (Intel Xeon).", "HSE06 single point, with a search for lower states, in our DFT code (81 atoms): 767 s on 8 vCPUs (Intel Xeon)."]}